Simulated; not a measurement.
{"formula": "Ca3AgBi3", "space_group": "C2/m", "property": "plasma frequency and Fermi velocity", "method": {"name": "r²SCAN+rVV10", "program": "The DFT code and BoltzTraP2 26.3.1", "known_error": "In our tests on 28 metals, its plasma frequencies missed the measured ones by 13% in the median and were mostly too high, most of all in the magnets Fe and FeSn, at 1.7 and 2.6 times the measured."}, "notes": ["BoltzTraP2 interpolated the bands from 1130 irreducible k-points. The sums over the Fermi surface are at 300 K, without spin–orbit coupling. The plasma frequency is Drude's, unscreened. All electrons are taken to have one mean free path λ, which isn't calculated. Correlations that make electrons heavier are left out."], "structure": {"cell": {"a": 12.178, "b": 4.628, "c": 15.065, "beta": 102.61}, "sites": [["Ca", "4i", 0.0501, 0, 0.3969], ["Ca", "4i", 0.0772, 0, 0.9139], ["Ca", "4i", 0.2346, 0, 0.2203], ["Ag", "4i", 0.2798, 0, 0.6157], ["Bi", "4i", 0.3468, 0, 0.9261], ["Bi", "4i", 0.3565, 0, 0.4314], ["Bi", "4i", 0.4818, 0, 0.7625]], "relaxed_in": "r²SCAN+rVV10", "starting_structure": "a calculated one from the Alexandria database"}, "values": {"plasma_frequency_eV": 2.01, "rms_fermi_velocity_1e5_m_per_s": 7.27, "resistivity_times_mean_free_path_1e-16_ohm_m2": 93.5, "lowest_plasma_frequency_eV": 0.94, "highest_plasma_frequency_eV": 2.86, "resistivity_times_mean_free_path_along_best_axis_1e-16_ohm_m2": 47.9, "resistivity_times_mean_free_path_along_worst_axis_1e-16_ohm_m2": 335}, "ground_state": {"method": "r²SCAN+rVV10", "program": "dft", "energy_above_hull_meV_per_atom": 71, "magnetic_order": "none"}, "notes_on_the_results": {"notes": ["The plasma frequency is 2.86 eV along [10−1], 1.76 along b and 0.94 at 11° from [101], with a root mean square of 2.01. On their own k-mesh, these sums have 0.087 states per eV and atom at the Fermi level.", "The resistivity times λ is 47.9 × 10⁻¹⁶ Ω m² at 2° from [10−1], 121 along b and 335 at 11° from [101], with a harmonic mean of 93.5.", "The remaining notes are on the crystal's structure and ground state.", "Spin–orbit coupling takes the ground state's density of states at the Fermi level from 0.09 to 0.14 per eV per atom."]}, "run_times": {"this_property": ["r²SCAN+rVV10 single point with band energies, 7 runs (14 atoms, 120 k-points): from 38 s (bands at 148 k-points) to 2.2 min (bands at 1,130 k-points) on 16 vCPUs (Intel Xeon), summing to 9.1 min.", "BoltzTraP2, band interpolation and Boltzmann transport, 4 runs (14 atoms, 6 bands): from 2 s (58 irreducible k-points) to 6 s (1,130 irreducible k-points) on 4 vCPUs (Intel Xeon), summing to 13 s.", "Together these used 2.4 vCPU-hours."]}}